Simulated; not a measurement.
{"title": "On bare CoO(100), one Co atom takes 2 hfac", "sort": "removal by an acid", "process": "A model of a step in thermal atomic layer etching. Materials and reagents are varied systematically, so this pair needn't be a known or workable etch.", "surface": "bare CoO(100). The reacting atom is one of the top Co atoms, chosen for its low coordination. It starts with 5 O as neighbours.", "notation": "Each energy is that of its equation's right side less the left, so it's negative where energy is released. What isn't in square brackets is a gas. hfac is hexafluoroacetylacetonate.", "series": [{"series": "On oxides, a metal atom takes 2 hfac", "what_changes": "the surface", "here": "bare CoO(100)"}, {"series": "On the (100) face of a rock-salt oxide, a metal atom takes 2 hfac", "what_changes": "the compound", "here": "CoO"}, {"series": "On bare CoO(100), one Co atom takes 2 of an anionic ligand", "what_changes": "the ligand", "here": "hfac"}, {"series": "On bare CoO(100), one Co atom takes one hfac after another", "what_changes": "their number", "here": 2}, {"series": "On oxides, a metal atom takes as many hfac as its valence", "what_changes": "the surface", "here": "bare CoO(100)"}], "method": {"slab": "The slab was cut from the crystal, at r²SCAN+rVV10's lattice, as a stoichiometric and nonpolar one whose ending the learned potential PET-MAD chose. Both its sides were relaxed in r²SCAN+rVV10 before its lowest atoms were held. Its ions start in high spin, in an antiferromagnetic order. The searches for lower electronic states keep that order, and no Hubbard U is used. For this record DFT relaxed all but the 32 held atoms of the slab's 128 (Co₆₄O₆₄), in a periodic cell of 11.94 by 12.27 Å at 76° (1.42 nm²) that is 25 Å high.", "dft": "Plane-wave PAW DFT in our DFT code, with a cutoff of 570 eV (around which the plane waves fade out), the Γ point alone, Gaussian smearing of 0.02 eV and a dipole correction. Each gas is one molecule in a box, at the same cutoff. Structures were converged on r²SCAN+rVV10's own forces, to 0.03 eV/Å unless a doubt says otherwise, by our optimiser, in which a learned potential only chooses the next point. Each energy is then a single point with a search for lower electronic states, magnetic ones included. The values in HSE06-D3(BJ), rev-vdW-DF2 and RPBE are such single points on r²SCAN+rVV10's structures, and not those methods' own minima or saddles. RPBE has no dispersion term, so can put a state that dispersion binds, as it does a large adsorbed molecule, far too high.", "search": "Each changed surface was searched with the potential PET-MAD-S 1.6, learned from r²SCAN without spin, with D3(BJ) added, in 432 to 576 relaxations from random starts, short hot dynamics, ligands placed anew, hops of anions and hops of protons. That potential was shown Mg in place of Co, and Zn for the reacting atom. The lowest forms were then annealed and ranked again by a second learned potential, for further starts. Only forms in which every ligand is whole and bonded to the reacting atom, and no other metal atom has moved by over 1.6 Å, were counted. Those counts include a deeper search, from new starts and with more moves of anions, for the surface with 1 hfac on its Co atom and 1 H on its O atoms, the surface with 2 hfac on its Co atom and 2 H on its O atoms and the surface without its Co atom and with 2 H in its place. The vacancy was also searched without the limit on moves, which gained 0.1 eV at most. Molecules' shapes and spins were searched with the learned potential OrbMol-v2. DFT relaxed the lowest one or few of each, and its own lowest is given. A lower form may exist.", "crystal": "The bulk crystal is CoO in the space group Fm-3m, relaxed in r²SCAN+rVV10, with a 8×8×8 mesh of k-points. It starts as an antiferromagnet, and its largest moment in μB ends at 2.6 in HSE06-D3(BJ), 2.4 in RPBE, 2.4 in rev-vdW-DF2 and 2.5 in r²SCAN+rVV10."}, "known_errors": ["This sort missed our check against whether acetylacetone etches oxide powders continuously, a little or not at all, which tests only an order. Over 9 cases, the energy of an atom's whole removal from one flat face in r²SCAN+rVV10 put 7 of 20 like pairs (35%) in the measured order, where the mark was 75% and chance gives 50%. So these energies alone don't tell which oxides an acid etches. No other acid was tested. Split afterwards, 4 of 6 pairs of one valence were right, but only 3 of the other 14. The likely reason is that these energies lack the entropy of the gas that is used up, and so favour a metal that takes more ligands.", "A search with twice the effort and another seed led DFT to a form of one of the changed surfaces over 0.1 eV lower in 11 of 46 repeated cases (by up to 1.33 eV). Those repeats were made without any deeper search. On halides, slabs with 1.5 to 2.1 times the atoms changed 12 cases' energies by 0.076 eV on average (2.1% of their mean size), and by at most 0.22. VASP, on the same structures and where it found the same total moments, changed 26 cases' energies by 0.035 eV on average (1.3% of their mean size), and by at most 0.18. A finer k-mesh changed 24 cases' energies by 0.007 eV on average (0.2% of their mean size), and by at most 0.08.", "With two or more ligands on the atom, one search alone can miss a far lower form. ", "Molecules and crystals passed our check of the changes between like cases, against measured or tabulated enthalpies, which include the vibrations that these energies lack. r²SCAN+rVV10's mean errors, with their shares of the enthalpies' mean size, were 0.17 eV (5%) for 19 sublimations of halides, 0.10 eV (9%) for 13 gaseous dimers and adducts, 0.31 eV (33%) for 9 gas reactions that each exchange two to four F for Cl (half of it from InF₃ alone) and 0.33 eV (35%) for 4 reactions that form gaseous acetylacetonates. In the first two groups its values mostly lie above the enthalpies. On r²SCAN+rVV10's structures the four shares were 4, 8, 50 and 52% in HSE06-D3(BJ); 11, 10, 39 and 46% in rev-vdW-DF2; 43, 42, 41 and 53% in RPBE; 4, 5, 35 and 24% in ωB97M-V.", "Energies are electronic ones, extrapolated to no smearing, with no zero-point, thermal or entropy terms and no spin–orbit coupling. They hold for this slab and coverage, and the slab's size wasn't varied for this case.", "These are differences between minima. No barrier was calculated, nor any decomposition of the ligands, and each gas is the one written molecule, though some would condense or form larger ones."], "doubts": ["Some of these results are doubtful; see the notes after them."], "values": [{"quantity": "energy to take up the last ligand from its acid", "definition": "[the surface with 1 hfac on its Co atom and 1 H on its O atoms] + Hhfac → [the surface with 2 hfac on its Co atom and 2 H on its O atoms]", "eV": {"r²SCAN+rVV10": -1.96, "HSE06-D3(BJ)": -1.39, "rev-vdW-DF2": -2.09}}, {"quantity": "energy for the atom to leave with its ligands", "definition": "[the surface with 2 hfac on its Co atom and 2 H on its O atoms] → [the surface without its Co atom and with 2 H in its place] + Co(hfac)₂", "eV": {"r²SCAN+rVV10": 3.28, "HSE06-D3(BJ)": 2.61, "rev-vdW-DF2": 2.45, "RPBE": -0.92}, "agreement": "The 3 methods with dispersion agree on the sign, and span 0.83 eV, or 25% of r²SCAN+rVV10's value. RPBE, without dispersion, has the opposite sign to r²SCAN+rVV10."}, {"quantity": "energy of the whole removal from this site", "definition": "[the starting surface] + 2 Hhfac → [the surface without its Co atom and with 2 H in its place] + Co(hfac)₂", "eV": {"r²SCAN+rVV10": -0.76, "HSE06-D3(BJ)": -0.41, "rev-vdW-DF2": -1.15, "RPBE": -0.97}, "agreement": "The 3 methods with dispersion agree on the sign, and span 0.74 eV, or 97% of r²SCAN+rVV10's value. RPBE, without dispersion, has the same sign as r²SCAN+rVV10."}, {"quantity": "energy of the whole removal from the bulk crystal", "definition": "[one Co atom's share of the bulk crystal] + 2 Hhfac → Co(hfac)₂ + H₂O", "eV": {"r²SCAN+rVV10": -0.1, "HSE06-D3(BJ)": -0.12, "rev-vdW-DF2": -0.16, "RPBE": -0.78}, "agreement": "The 3 methods with dispersion agree on the sign, and span 0.06 eV. RPBE, without dispersion, has the same sign as r²SCAN+rVV10."}], "notes": ["With 2 hfac, a form with a ligand on a neighbouring atom may lie lower.", "For Co(hfac)₂, a form whose total moment is 2 μB smaller lies only 0.16 eV higher in r²SCAN+rVV10. The other methods didn't calculate it.", "In rev-vdW-DF2 a slab has next to no gap where r²SCAN+rVV10 gives it one, so those values are less sure.", "HSE06-D3(BJ)'s values are less sure, since the program warned of the starting surface, the surface with 1 hfac on its Co atom and 1 H on its O atoms, the surface with 2 hfac on its Co atom and 2 H on its O atoms and the surface without its Co atom and with 2 H in its place (dispersion reference change).", "D3's coefficients for Co switch near these structures, by a step of about 0.08 eV for each such atom, so HSE06-D3(BJ)'s values, and any that build on them, are less sure."], "states": {"about": "All of these are r²SCAN+rVV10's, unless a key names another method. An atom's number is its place in the cell, and a bonded neighbour is any atom within about 1.3 times the sum of the covalent radii. Atoms' moments are Hirshfeld's. A slab's gap and edges are those of the whole thin slab at its k-points, surface states and underside included, so they aren't the material's own. Where a molecule has no bound empty level, its LUMO is a state of its box. The dipole is the whole cell's, and is positive where its positive end is on top. Numbers differ from state to state. Positions are those of the reacting atom, its ligands and their bonded neighbours, or of the atoms around a vacancy, with the vacuum along +z.", "each": [{"state": "the starting surface", "formula": "Co₆₄O₆₄", "bonded_neighbours_Å": {"Co55": "O103 2.09, O106 2.09, O81 2.10, O108 2.12, O105 2.12"}, "bonds_that_tie_it_to_the_surface_Å": {"Co55": [2.09, 2.09, 2.1, 2.12, 2.12]}, "bader_charges_e": {"Co55": 1.3}, "moments_muB": {"cell": 0.0, "Co55": 2.58, "sizes on the other Co": "2.53 to 2.58"}, "gap_eV": {"r²SCAN+rVV10": 1.05, "HSE06-D3(BJ)": 3.11}, "band_edges_from_the_vacuum_eV": {"r²SCAN+rVV10": {"highest_filled": -4.02, "lowest_empty": -2.96}, "HSE06-D3(BJ)": {"highest_filled": -5.07, "lowest_empty": -1.96}}, "dipole_e_Å": -0.01, "positions_Å": "Co55 2.99 6.04 12.30; O81 2.99 5.98 10.21; O103 1.49 7.51 12.33; O105 1.49 4.53 12.33; O106 4.48 7.51 12.33; O108 4.48 4.53 12.33"}, {"state": "the surface with 1 hfac on its Co atom and 1 H on its O atoms", "formula": "Co₆₄C₅H₂O₆₆F₆", "other_starts_relaxed_by_dft_lie_higher_by_eV": [0.05, 0.05, 0.06, 0.14], "bonded_neighbours_Å": {"Co55": "O103 2.05, O106 2.11, O81 2.14, O105 2.17, O130 2.19", "H129": "O108 0.98"}, "bonds_that_tie_it_to_the_surface_Å": {"Co55": [2.05, 2.11, 2.14, 2.17]}, "ligands'_bonds_to_metal_atoms_Å": ["hfac: O130–Co55 2.19, O142–Co61 2.21"], "rise_from_its_starting_place_Å": 0.1, "bader_charges_e": {"Co55": 1.35, "O130": -1.21, "O142": -1.21, "sum over the ligands": -0.93}, "moments_muB": {"cell": 0.0, "Co55": 2.57, "sizes on the other Co": "2.53 to 2.58"}, "gap_eV": {"r²SCAN+rVV10": 0.83, "HSE06-D3(BJ)": 2.33}, "dipole_e_Å": -0.31}, {"state": "the surface with 2 hfac on its Co atom and 2 H on its O atoms", "formula": "Co₆₄C₁₀H₄O₆₈F₁₂", "other_starts_relaxed_by_dft_lie_higher_by_eV": [0.05, 0.25, 0.26], "bonded_neighbours_Å": {"Co55": "O105 1.92, O103 1.97, O156 1.98, O129 2.08", "H143": "O106 0.97", "H158": "O108 0.97"}, "bonds_that_tie_it_to_the_surface_Å": {"Co55": [1.92, 1.97]}, "ligands'_bonds_to_metal_atoms_Å": ["hfac: O129–Co55 2.08, O141–Co62 2.11", "hfac: O144–Co56 1.98, O156–Co55 1.98"], "rise_from_its_starting_place_Å": 0.98, "bader_charges_e": {"Co55": 1.28, "O129": -1.22, "O141": -1.21, "O144": -1.21, "O156": -1.24, "sum over the ligands": -1.79}, "moments_muB": {"cell": 0.0, "Co55": 2.48, "sizes on the other Co": "2.53 to 2.58"}, "gap_eV": {"r²SCAN+rVV10": 0.48, "HSE06-D3(BJ)": 1.76}, "band_edges_from_the_vacuum_eV": {"r²SCAN+rVV10": {"highest_filled": -4.38, "lowest_empty": -3.91}, "HSE06-D3(BJ)": {"highest_filled": -5.33, "lowest_empty": -3.57}}, "dipole_e_Å": -0.3, "positions_Å": "Co55 2.07 5.91 13.28; Co56 2.92 9.09 12.36; Co62 3.00 2.98 12.33; O103 1.41 7.50 12.35; O105 1.41 4.46 12.20; O106 4.81 7.53 12.52; O108 4.67 4.37 12.56; O129 0.43 5.60 14.51; C130 -0.21 4.56 14.82; C131 -1.65 4.81 15.30; F132 -2.17 5.94 14.79; F133 -2.50 3.80 15.00; F134 -1.66 4.94 16.64; C135 0.21 3.22 14.88; C136 1.52 2.72 14.75; C137 1.69 1.26 15.22; F138 0.66 0.46 14.89; F139 1.79 1.23 16.56; F140 2.81 0.69 14.73; O141 2.55 3.31 14.37; H142 -0.54 2.51 15.24; H143 4.34 7.35 13.35; O144 2.95 8.80 14.32; C145 2.32 8.57 15.37; C146 1.19 9.56 15.70; F147 1.51 10.82 15.43; F148 0.11 9.24 14.92; F149 0.78 9.49 16.97; C150 2.55 7.49 16.24; C151 3.23 6.36 15.81; C152 3.55 5.28 16.85; F153 2.47 4.50 17.06; F154 4.55 4.50 16.45; F155 3.88 5.81 18.04; O156 3.54 6.07 14.61; H157 2.16 7.52 17.24; H158 4.44 4.70 13.44"}, {"state": "Hhfac", "formula": "C₅H₂O₂F₆", "bonded_neighbours_Å": {"H1": "O14 1.01"}, "bader_charges_e": {"H1": 0.65, "O14": -1.16}}, {"state": "the surface without its Co atom and with 2 H in its place", "formula": "Co₆₃H₂O₆₄", "other_starts_relaxed_by_dft_lie_higher_by_eV": [0.19], "bonded_neighbours_Å": {"H128": "O105 0.97", "H129": "O104 0.97", "O105": "H128 0.97, Co59 2.07, Co49 2.09, Co25 2.14", "O80": "Co27 2.03, Co23 2.03, Co25 2.05, Co47 2.07, Co14 2.07", "O104": "H129 0.97, Co61 2.03, Co54 2.04, Co27 2.22", "O102": "Co52 2.01, Co55 2.03, Co50 2.05, Co14 2.11", "O107": "Co60 1.94, Co61 2.02, Co59 2.02, Co47 2.08", "Co55": "O102 2.03, O78 2.03, O99 2.03, O96 2.07", "Co61": "O111 2.00, O107 2.02, O104 2.03, O84 2.10", "Co50": "O103 2.00, O73 2.02, O98 2.05, O102 2.05"}, "moments_muB": {"cell": -3.0, "sizes on the other Co": "2.52 to 2.58"}, "gap_eV": {"r²SCAN+rVV10": 1.03, "HSE06-D3(BJ)": 3.08}, "dipole_e_Å": 0.06, "positions_Å": "Co50 -0.12 6.24 12.24; Co55 2.77 9.10 12.23; Co61 3.20 2.97 12.32; O80 2.99 5.97 10.12; O102 1.33 7.68 12.38; O104 1.61 4.23 12.49; O105 4.66 7.39 12.37; O107 4.70 4.32 12.35; H128 3.91 7.10 12.92; H129 1.80 4.95 13.10"}, {"state": "Co(hfac)₂", "formula": "CoC₁₀H₂O₄F₁₂", "other_starts_relaxed_by_dft_lie_higher_by_eV": [0.16], "bonded_neighbours_Å": {"Co1": "O16 1.91, O2 1.91, O14 1.91, O28 1.91"}, "bader_charges_e": {"Co1": 1.43, "O2": -1.18, "O14": -1.18, "O16": -1.18, "O28": -1.18}, "moments_muB": {"molecule": 3.0, "Co1": 2.64}, "homo_lumo_gap_eV": {"r²SCAN+rVV10": 2.19, "HSE06-D3(BJ)": 4.16}, "positions_Å": "Co1 10.65 9.98 10.74; O2 10.96 10.74 9.01; C3 11.93 10.38 8.28; C4 11.98 11.13 6.95; F5 10.85 10.92 6.26; F6 13.01 10.75 6.18; F7 12.09 12.45 7.17; C8 12.90 9.42 8.56; C9 12.93 8.69 9.74; C10 14.04 7.66 9.96; F11 14.77 7.99 11.03; F12 14.87 7.56 8.91; F13 13.51 6.45 10.18; O14 12.13 8.77 10.72; H15 13.67 9.24 7.82; O16 10.58 11.21 12.20; C17 9.59 11.28 12.98; C18 9.76 12.35 14.07; F19 10.85 12.07 14.80; F20 9.93 13.55 13.52; F21 8.71 12.41 14.90; C22 8.41 10.54 12.94; C23 8.17 9.56 11.98; C24 6.85 8.78 12.01; F25 6.05 9.18 13.01; F26 6.19 8.95 10.86; F27 7.09 7.47 12.17; O28 8.93 9.19 11.03; H29 7.65 10.73 13.68"}, {"state": "H₂O", "formula": "H₂O", "bonded_neighbours_Å": {"H1": "O2 0.96"}, "bader_charges_e": {"H1": 0.57, "O2": -1.14}}]}, "notes_on_the_results": {"doubts": ["In the surface with 2 hfac on its Co atom and 2 H on its O atoms the ligands come within 2.7 Å of their periodic images, so its energy is that of a crowded layer.", "The relaxation of the surface without its Co atom and with 2 H in its place ran out of steps, with a largest force of 0.04 eV/Å."]}, "run_times": ["r²SCAN+rVV10 relaxation in our DFT code, with the learned potential PET-MAD choosing the steps, 16 runs (128 to 158 atoms): 1,036 to 7,613 s each on 16 vCPUs (AMD EPYC, Intel Xeon).", "r²SCAN+rVV10 single point in our DFT code, with a search for lower electronic states, 14 runs (128 to 158 atoms): 737 to 6,094 s each on 16 vCPUs (AMD EPYC, AMD EPYC 9755, Intel Xeon).", "search for low forms with the learned potential PET-MAD and D3(BJ), 8 runs (129 to 158 atoms): 1,046 to 7,096 s each on 16 vCPUs (AMD EPYC, Intel Xeon).", "search for low forms with the learned potential PET-MAD and D3(BJ) (128 atoms): 2,340 s on 32 vCPUs (AMD EPYC).", "rev-vdW-DF2 single point in our DFT code, with a search for lower electronic states, 5 runs (128 to 158 atoms): 273 to 551 s each on 16 vCPUs (AMD EPYC, AMD EPYC 9755, Intel Xeon).", "RPBE single point in our DFT code, with a search for lower electronic states, 5 runs (128 to 158 atoms): 646 to 1,137 s each on 16 vCPUs (AMD EPYC, Intel Xeon 6975P-C).", "HSE06-D3(BJ) single point in our DFT code, with a search for lower electronic states (128 atoms): 78 s on one H200.", "anneals by molecular dynamics, and relaxations with a learned potential, and not DFT, 4 runs (129 to 158 atoms): 122 to 148 s each on one shared H100.", "HSE06-D3(BJ) single point in our DFT code, with a search for lower electronic states (143 atoms): 186 s on one H100.", "HSE06-D3(BJ) single point in our DFT code, with a search for lower electronic states, 3 runs (129 to 158 atoms): 5,246 to 6,693 s each on 16 vCPUs (AMD EPYC).", "search for a molecule's low forms with the learned potential OrbMol-v2, 3 runs (3 to 29 atoms): 8 to 388 s each on 8 vCPUs (AMD EPYC).", "r²SCAN+rVV10 relaxation of a molecule in our DFT code, with the learned potential OrbMol-v2 choosing the steps, 4 runs (3 to 29 atoms): 14 to 781 s each on 16 vCPUs (AMD EPYC).", "r²SCAN+rVV10 single point of a molecule in our DFT code, with a search for lower electronic states, 3 runs (15 to 29 atoms): 29 to 328 s each on 16 vCPUs (AMD EPYC).", "rev-vdW-DF2 single point of a molecule in our DFT code, with a search for lower electronic states, 2 runs (15 to 29 atoms): 20 to 123 s each on 16 vCPUs (AMD EPYC).", "RPBE single point of a molecule in our DFT code, with a search for lower electronic states, 2 runs (15 to 29 atoms): 13 to 74 s each on 16 vCPUs (AMD EPYC).", "HSE06-D3(BJ) single point of a molecule in our DFT code, with a search for lower electronic states (15 atoms): 19 s on one H200.", "ωB97M-V single point of a molecule in our DFT code, with a search for lower electronic states, 2 runs (15 to 29 atoms): 22 to 48 s each on one H200.", "HSE06-D3(BJ) single point of a molecule in our DFT code, with a search for lower electronic states (29 atoms): 17 s on one H100.", "r²SCAN+rVV10 single point of a molecule in our DFT code, with a search for lower electronic states (3 atoms): 32 s on 8 vCPUs (AMD EPYC).", "rev-vdW-DF2 single point of a molecule in our DFT code, with a search for lower electronic states (3 atoms): 18 s on 8 vCPUs (AMD EPYC).", "RPBE single point of a molecule in our DFT code, with a search for lower electronic states (3 atoms): 11 s on 8 vCPUs (AMD EPYC).", "HSE06-D3(BJ) single point of a molecule in our DFT code, with a search for lower electronic states (3 atoms): 20 s on 8 vCPUs (AMD EPYC).", "ωB97M-V single point of a molecule in our DFT code, with a search for lower electronic states (3 atoms): 66 s on 8 vCPUs (AMD EPYC).", "r²SCAN+rVV10 single point of the bulk crystal in our DFT code, with a search for lower electronic states (4 atoms): 20 s on 16 vCPUs (AMD EPYC).", "rev-vdW-DF2 single point of the bulk crystal in our DFT code, with a search for lower electronic states (4 atoms): 9 s on 16 vCPUs (AMD EPYC).", "RPBE single point of the bulk crystal in our DFT code, with a search for lower electronic states (4 atoms): 10 s on 16 vCPUs (AMD EPYC).", "HSE06-D3(BJ) single point of the bulk crystal in our DFT code, with a search for lower electronic states (4 atoms): 21 s on one H200."]}